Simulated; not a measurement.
{"defect": "a vacancy of N", "place": "4.2 Å inside the electrode from interface 1", "stack": "monoclinic HfO₂(010) between TiN(001) electrodes", "series": ["A vacancy of N, in a stack of monoclinic HfO₂(010) between TiN(001) electrodes, by its depth"], "model": "The clean cell has 288 atoms and an area of 107 Å², with sides of 10.6 and 10.7 Å. It repeats the electrode and the oxide with no vacuum, so it's a shorted capacitor with two interfaces, whose outer planes of metal are 21.5 Å apart. The electrode is 5 atomic planes of rock-salt TiN(001). It's strained by +2.5% and −3.0% in the plane, to fit the oxide, which has r²SCAN's lattice. The oxide has its exact formula, with no further oxygen for the electrode. From interface 1 to 2, its planes of 8 cations have 12, 12, 16, 16, 16, 16, 13 and 11 O atoms before, between and after them. The electrode has drawn O outwards, so that the oxide's outer layers are rebuilt and have O vacancies of their own. The learned potential PET-MAD annealed its faces from 2200 K, with springs that kept the electrode whole and the layers from mixing. r²SCAN took the lowest of 3 such stacks, tried 14 local disturbances on it (none of the last round lowered it by over 0.06 eV), and relaxed its atoms and period. It is one model, and a real interface has many structures. ", "method": "Plane-wave PAW DFT, with waves that fade out about a cutoff of 510 eV and end at 561, a shifted 2×2×1 k-mesh and 0.2 eV of Gaussian smearing, extrapolated to none. The meta-GGA r²SCAN relaxed all the atoms. The screened hybrid HSE06, the meta-GGA LAK and the GGA PBEsol are single points on its structures. Each functional's last run had a search for lower electronic states, and a free spin unless a note says otherwise. A hybrid gives the oxide the widest gap of these, and is the least suited to the metal. The learned potential PET-MAD relaxed 16 starts at this site. r²SCAN relaxed 1 of the resulting forms. Before r²SCAN's lowest form was chosen, another learned potential relaxed 64 distortions of the best so far, which gave no new form to try. The lattice is the clean stack's. Every formation energy includes r²SCAN's step to a 4×4×1 mesh, which is −0.08 eV. The oxide's band edges are its bulk's in the same functional, lined up by the potential at its inner atoms. The cell is neutral, so any charge on the defect comes from the electrodes, whose Fermi level sets it. Every value is for this cell's 9.4 × 10¹³ defects per cm², with no correction to a lone defect. Inside the oxide that density favours smaller charges, lowers a positive defect's levels and raises a negative one's. No value has vibrations or temperature.", "known_errors": "Against 10 measured barriers for electrons, in stacks with stoichiometric interfaces, HSE06 was 1.34 eV off on average (42% of their size), mostly too low. That failed our check, as it did no better between like cases than predicting no change. Against 8 measured barriers for electrons, in stacks with oxidised interfaces, HSE06 was 0.80 eV off on average (25% of their size), mostly too low. That failed our check, as it did no better between like cases than predicting no change. A defect's shift of the barrier had the measured sign in 9 of 9 cases in HSE06, as a median over sites, though 7 of those medians were under 0.1 eV. No formation energy or size of a shift was checked. Where this model's barriers differ from a real gate's, a defect inside the oxide can take another charge there, and its energy differs by about its charge times that. In r²SCAN, doubling the cell's area (at one k-point) lowered the formation energies of charged defects inside the oxide by 0.07 to 0.21 eV in HfO₂ (four cases, averaging 3.5% of their mean size) and by 0.4 to 0.5 eV in SiO₂ (three, 23%). It moved two in amorphous Al₂O₃ by −0.1 and +0.7 eV, the second of which had rebuilt the small cell's glass, and two at an interface by up to 0.06 eV. A harder search, from other random starts, agreed within 0.02 eV in 22 of 23 sampled cases, and lowered one O vacancy in a glass by 1.4 eV (23%). Both used only PET-MAD. Further starts from another learned potential lowered 5 of 50 cases by over 0.1 eV, by a median of 0.4 eV (19%) and up to 4.8, and the method says whether this case had those. No search annealed, so a lower form can still be missed, above all in a glass.", "notes": ["The clean oxide has filled states of its own in its gap, 0.6 eV under the Fermi level in r²SCAN.", "In LAK the program warned that some Bader basins are unstable, as they can be in a metal, so those atoms' charges are less sure."], "conventions": "A formation energy exchanges atoms with N₂ molecules. Edges and peaks count from the Fermi level, and the near atoms' places from the defect, with z rising through the oxide from interface 1 to 2. The barrier runs from the Fermi level to the oxide's conduction edge. The bands' shift fades towards a far electrode because the two are shorted. The barrier's shift follows that of the bands back to the nearer interface, and a positive one raises the electrode's effective work function.", "the_site_in_the_clean_stack_in_r²SCAN": [{"atom": "N60", "bonds_angstrom": ["Ti 2.10", "Ti 2.10", "Ti 2.11", "Ti 2.11", "Ti 2.12", "Ti 2.12"], "bader_charge": -1.83}], "formation_energy_eV": {"HSE06": 2.42, "LAK": 2.67, "r²SCAN": 2.82, "PBEsol": 2.59}, "shift_of_that_barrier_eV": {"HSE06": 0.01, "LAK": 0.01, "r²SCAN": 0.01, "PBEsol": 0.0}, "agreement_of_the_functionals": {"formation_energy": "the same sign in all, with a spread of 0.40 eV, or 15% of its mean size", "shift_of_the_barrier": "within 0.02 eV of zero in all, with a spread of 0.01 eV"}, "relaxed_structure": {"r²SCAN": {"bonds_angstrom": {"Ti71": {"N68": 2.03, "N89": 2.09, "N41": 2.1, "N69": 2.12, "N59": 2.13}, "Ti65": {"N54": 2.03, "N33": 2.1, "N53": 2.1, "N61": 2.14, "N81": 2.16}, "Ti93": {"N108": 2.06, "N81": 2.09, "N80": 2.1, "N89": 2.11, "N90": 2.12}, "Ti45": {"N41": 2.08, "N33": 2.09, "N12": 2.1, "N32": 2.11, "N42": 2.14}, "Ti72": {"N51": 2.05, "N69": 2.08, "N90": 2.11, "N61": 2.11, "N42": 2.12}, "Ti64": {"N52": 2.04, "N53": 2.09, "N59": 2.1, "N80": 2.12, "N32": 2.13}}, "distances_across_the_vacancy_angstrom": {"Ti71–Ti72": {"now": 3.0, "clean": 2.9}, "Ti65–Ti64": {"now": 3.0, "clean": 2.9}, "Ti65–Ti45": {"now": 3.07, "clean": 2.96}, "Ti71–Ti45": {"now": 3.07, "clean": 2.96}, "Ti93–Ti72": {"now": 3.09, "clean": 2.98}, "Ti93–Ti64": {"now": 3.09, "clean": 2.98}}, "largest_move_of_a_host_atom_angstrom": {"within 5 Å": 0.09, "beyond": 0.02}, "near_atoms_angstrom": {"Ti65": [-2.12, 0.44, -0.02], "Ti93": [-0.01, 0.01, 2.17], "Ti71": [2.13, -0.44, -0.01], "Ti45": [0.0, 0.01, -2.18], "Ti64": [0.32, 2.18, 0.0], "Ti72": [-0.31, -2.19, 0.02], "N59": [2.36, 1.67, 0.01], "N61": [-2.36, -1.68, 0.0], "N89": [2.05, -0.42, 2.08], "N41": [2.04, -0.41, -2.11], "N33": [-2.04, 0.42, -2.11], "N42": [-0.31, -2.1, -2.09], "N80": [0.3, 2.08, 2.12], "N90": [-0.3, -2.09, 2.13], "N32": [0.31, 2.1, -2.13], "N81": [-2.06, 0.42, 2.15], "N53": [-1.74, 2.51, 0.0], "N69": [1.74, -2.53, 0.0], "N54": [-4.11, 0.84, -0.02], "N68": [4.12, -0.85, -0.04], "N108": [-0.02, 0.0, 4.23], "N52": [0.62, 4.2, 0.01], "N51": [-0.62, -4.21, 0.03], "N12": [0.01, 0.02, -4.29]}}}, "electrons": {"HSE06": {"oxide_edges_nearest_the_defect_in_the_clean_stack_eV": {"valence": -4.67}, "bader_charges": {"Ti71": 1.62, "Ti65": 1.59, "Ti93": 1.6, "Ti45": 1.58, "Ti72": 1.61, "Ti64": 1.62}, "their_changes_from_the_clean_stack": {"Ti71": -0.26, "Ti65": -0.27, "Ti93": -0.26, "Ti45": -0.25, "Ti72": -0.26, "Ti64": -0.26}, "spin_on_the_near_atoms_muB": 0.0, "shift_of_the_oxide's_bands_eV_by_distance_from_that_interface": {"5 Å": 0.01, "8 Å": 0.01, "11 Å": 0.0, "14 Å": 0.0, "17 Å": 0.0}}, "LAK": {"oxide_edges_nearest_the_defect_in_the_clean_stack_eV": {"valence": -3.98}, "bader_charges": {"Ti71": 1.63, "Ti65": 1.61, "Ti93": 1.62, "Ti45": 1.61, "Ti72": 1.62, "Ti64": 1.63}, "their_changes_from_the_clean_stack": {"Ti71": -0.27, "Ti65": -0.28, "Ti93": -0.26, "Ti45": -0.25, "Ti72": -0.27, "Ti64": -0.26}, "spin_on_the_near_atoms_muB": 0.0, "shift_of_the_oxide's_bands_eV_by_distance_from_that_interface": {"5 Å": 0.0, "8 Å": 0.0, "11 Å": 0.0, "14 Å": 0.0, "17 Å": 0.0}}, "r²SCAN": {"oxide_edges_nearest_the_defect_in_the_clean_stack_eV": {"valence": -3.81}, "bader_charges": {"Ti71": 1.58, "Ti65": 1.56, "Ti93": 1.56, "Ti45": 1.54, "Ti72": 1.57, "Ti64": 1.58}, "their_changes_from_the_clean_stack": {"Ti71": -0.26, "Ti65": -0.26, "Ti93": -0.26, "Ti45": -0.25, "Ti72": -0.25, "Ti64": -0.25}, "spin_on_the_near_atoms_muB": 0.0, "shift_of_the_oxide's_bands_eV_by_distance_from_that_interface": {"5 Å": 0.0, "8 Å": 0.0, "11 Å": 0.0, "14 Å": 0.0, "17 Å": 0.0}}, "PBEsol": {"oxide_edges_nearest_the_defect_in_the_clean_stack_eV": {"valence": -3.33}, "bader_charges": {"Ti71": 1.5, "Ti65": 1.48, "Ti93": 1.47, "Ti45": 1.46, "Ti72": 1.49, "Ti64": 1.5}, "their_changes_from_the_clean_stack": {"Ti71": -0.24, "Ti65": -0.24, "Ti93": -0.24, "Ti45": -0.23, "Ti72": -0.23, "Ti64": -0.23}, "spin_on_the_near_atoms_muB": 0.0, "shift_of_the_oxide's_bands_eV_by_distance_from_that_interface": {"5 Å": 0.0, "8 Å": 0.0, "11 Å": 0.0, "14 Å": 0.0, "17 Å": 0.0}}}, "run_times": ["search of the defect's forms with the learned potential PET-MAD (287 atoms): 130 s on 16 vCPUs (AMD EPYC).", "relaxation with r²SCAN, 2 runs (287 to 288 atoms): 193 to 306 s each on 16 vCPUs (AMD EPYC).", "single point with r²SCAN, 4 runs (287 to 288 atoms): 299 to 768 s each on 32 vCPUs (AMD EPYC).", "relaxations with a learned potential, and not DFT (287 atoms): 10 s on one shared H100.", "single point with HSE06, 2 runs (287 to 288 atoms): 215 to 235 s each on one H200.", "single point with LAK, 2 runs (287 to 288 atoms): 785 to 1,003 s each on 32 vCPUs (AMD EPYC, Intel Xeon).", "single point with PBEsol, 2 runs (287 to 288 atoms): 450 to 452 s each on 32 vCPUs (AMD EPYC)."]}